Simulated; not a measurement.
{"formula": "Ca2Pd3Ga4", "space_group": "Cmce", "property": "relaxed structure and formation energy", "method": {"name": "r²SCAN", "program": "dft", "known_error": "On alloys and other crystals with few anions or none in our tests, it missed measured formation enthalpies by 0.05 eV per atom and volumes by 1.5% on average. Its competing phases and elements may have used any of our builds. Put on one zero, their energies agreed within 0.13 meV per atom in nine of ten, but about one magnetic run in fifty ended in another state."}, "notes": ["A learned potential took the relaxation's first steps, and DFT finished it. No distortion of lower symmetry was looked for, except any that an order of spins or orbitals brings, so the crystal may be unstable against one.", "The hull is built from a list of measured and predicted phases of these elements, in the same method. Most of those were relaxed by a learned potential and then loosely by DFT, which in a few left the potential's cell as it was.", "In our tests the cohesive energies of 22 transition metals missed by 0.4 eV per atom on average, and a compound carries its elements' errors in proportion.", "The states at the Fermi level are averaged over about 0.1 eV.", "A label such as Pd1 counts that element's sites, in the structure's order.", "The formation energy is relative to fcc Ca, fcc Pd (ferromagnetic in r²SCAN, unlike the real metal; the moments lower that metal by about 10 meV per Pd atom) and α-Ga.", "Our list of phases has no other structure of this formula, so none was compared."], "values": {"formation_energy_eV_per_atom": -0.694, "energy_above_hull_meV_per_atom": 52, "cohesive_energy_eV_per_atom": 3.79, "band_gap_eV": 0.0, "states_at_fermi_level_per_eV_per_atom": 0.44, "unenhanced_sommerfeld_coefficient_mJ_per_K2_per_mol_of_atoms": 1.04, "density_g_per_cm3": 6.82, "volume_Å3_per_atom": 18.34, "magnetic_order": "none", "dimensions_of_bonding": 3, "is_polar": false, "nearest_neighbours_Å": {"Pd–Ga": 2.55, "Ca–Pd": 3.05}, "neighbours": {"Ca": "7 Pd at 3.05 to 3.60 Å, 8 Ga at 3.10 to 3.30 Å and 3 Ca (1 at 3.60 and 2 at 3.65 Å)", "Pd1": "6 Ga (4 at 2.58 and 2 at 2.79 Å) and 6 Ca (4 at 3.33 and 2 at 3.51 Å) [icosahedron]", "Pd2": "5 Ga (1 at 2.55, 2 at 2.60 and 2 at 2.63 Å), 2 Pd at 2.80 Å and 4 Ca (2 at 3.05 and 2 at 3.60 Å)", "Ga1": "3 Pd (1 at 2.55 and 2 at 2.58 Å), 4 Ga (2 at 2.80 and 2 at 3.09 Å) and 4 Ca (2 at 3.13 and 2 at 3.17 Å)", "Ga2": "5 Pd (2 at 2.60, 2 at 2.63 and 1 at 2.79 Å), 2 Ga at 3.09 Å and 4 Ca (2 at 3.10, 1 at 3.21 and 1 at 3.30 Å)"}, "lowest_mixture_of_other_formulas": [{"formula": "CaPd3Ga2", "space_group": "Imma", "share_of_atoms": 0.667, "formation_energy_eV_per_atom": -0.818, "structure_is_from": "our own calculations"}, {"formula": "CaGa2", "space_group": "P6_3/mmc", "share_of_atoms": 0.333, "formation_energy_eV_per_atom": -0.601, "structure_is_from": "the Materials Project"}], "energy_above_that_mixture_meV_per_atom": 52}, "structure": {"cell": {"a": 5.6, "b": 15.17, "c": 7.772}, "sites": [["Ca", "8f", 0, 0.107, 0.4002], ["Pd", "4a", 0, 0, 0], ["Pd", "8e", 0.25, 0.268, 0.25], ["Ga", "8e", 0.25, 0.4361, 0.25], ["Ga", "8f", 0, 0.1839, 0.0154]], "relaxed_in": "r²SCAN", "before_relaxation": {"source": "a calculated one from the Alexandria database", "space_group": "Cmce", "cell": {"a": 5.688, "b": 15.286, "c": 7.814}, "sites": [["Ca", "8f", 0, 0.1076, 0.4014], ["Pd", "4a", 0, 0, 0], ["Pd", "8e", 0.25, 0.2675, 0.25], ["Ga", "8e", 0.25, 0.4366, 0.25], ["Ga", "8f", 0, 0.1834, 0.0152]]}}, "notes_on_the_results": {"notes": ["No lower state came from starting with parallel or opposed spins."]}, "run_times": {"relaxation_and_ground_state": ["The learned potential PET-MAD, first guess at the structure, which DFT may not use (18 atoms): 10 s on 4 vCPUs (AMD EPYC).", "r²SCAN single point, 3 runs (18 atoms): from 12 s (120 k-points, light settings) to 16 s (36 k-points, spin-polarised) on 4 vCPUs (AMD EPYC), summing to 40 s.", "r²SCAN single point, 9 runs: from 12 s (18 atoms, 120 k-points, spin-polarised, light settings) to 41 s (36 atoms, 72 k-points, spin-polarised, light settings) on 16 vCPUs, summing to 3.2 min.", "r²SCAN relaxation (18 atoms, 120 k-points, 5 steps): 17 s on 16 vCPUs (Intel Xeon).", "r²SCAN single point with band energies (18 atoms, 144 k-points, bands at 134 k-points): 35 s on 16 vCPUs (Intel Xeon).", "Together these used 68 vCPU-minutes."]}}